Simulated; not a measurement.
{"formula": "Ca6In2O", "space_group": "Fm-3m", "property": "core-level shift in X-ray photoemission", "of": {"line": "In 3d", "reference": "indium, in space group 139"}, "method": {"name": "r²SCAN without spin–orbit coupling, with a core electron lifted to the Fermi level on one atom in a supercell of 36 atoms, and the valence electrons relaxed (ΔSCF). Our own script subtracts the reference crystal's result", "program": "VASP 6.6.1", "known_error": "Our only tests on magnets were ten lines of Fe, Co, Ni, NiO, Co₃Sn₂S₂, CuBi₂O₄ and VN (to which r²SCAN gives moments), of which divalent Cu's lay 1.5 eV below the measured one, and the others from 0.7 below to 0.4 above, while in ionic oxides without moments most lines were about 1 eV too high."}, "notes": ["A positive shift is a higher binding energy than the reference's. The initial-state part is from the level's depth in the ground state, and the screening part is positive where the hole is screened less well than in the reference. Satellites, vibrations and surfaces are left out.", "The level's depth is from the crystal's own cell, and the screening part from two runs of the supercell with the same settings, with the hole and without. There the hole's atom is a species of its own, and the others may have softer PAW files.", "The reference was calculated at its measured structure.", "The remaining notes are on the crystal's structure and ground state.", "r²SCAN can give a metal moments that are too large, or that the real one lacks, and can choose the wrong order."], "values": {"binding_energy_from_the_fermi_level_eV": 442.8, "binding_energy_shift_eV": -1.1, "initial_state_part_eV": -0.9, "screening_part_eV": -0.2, "counted_from": "the Fermi level", "reference_counted_from": "the Fermi level"}, "structure": {"cell": {"a": 9.946}, "sites": [["Ca", "24e", 0.2406, 0, 0], ["In", "8c", 0.25, 0.25, 0.25], ["O", "4a", 0, 0, 0]], "relaxed_in": "r²SCAN", "starting_structure": "a calculated one from the Alexandria database"}, "ground_state": {"method": "r²SCAN", "program": "our DFT code", "energy_above_hull_meV_per_atom": 46, "magnetic_order": "ferromagnetic", "kind_of_order_is_decided_in_this_method": false}, "notes_on_the_results": {"notes": ["The spins were started in the crystal's ferromagnetic order. The reference, indium, is calculated with no moments allowed, so any shift includes what the moments themselves do."]}, "run_times": {"this_property": ["VASP, r²SCAN ground state with its core levels, 2 runs: 42 s (1 atom, 20×20×20 k-mesh) and 16 min (9 atoms, 7×7×7 k-mesh, spin-polarised) on 16 vCPUs.", "VASP, r²SCAN ΔSCF core-level binding energy from a ground state and a core-hole run, 2 runs: 4.8 min (27 atoms, 75 k-points) and 10 min (36 atoms, 32 k-points, spin-polarised) on 16 vCPUs (AMD EPYC).", "Together these used 8.5 vCPU-hours.", "Its runs, timed or not, include those on its reference."]}}